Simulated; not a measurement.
{"formula": "Na3LiNp2N6", "space_group": "C2/m", "property": "refractive index and optical absorption", "method": {"name": "r²SCAN by independent particles, moved to HSE06's gap, without excitons, local fields, phonons or spin–orbit coupling", "program": "dft", "known_error": "In our tests on 54 crystals with direct gaps over 1.2 eV, it missed the refractive index measured below the gap by 3% on average, while Abbe numbers were about a quarter too high, and absorption near the edge was often only half the measured."}, "notes": ["The onsets share the error of HSE06's gap. In our three tests on gaps that end in an empty f level, HSE06 without spin–orbit coupling lay 0 to 1.1 eV above the measured optical gap.", "Coordinates of k are in the reciprocal axes of the conventional cell.", "The remaining notes are on the crystal's structure and ground state.", "With spin–orbit coupling a gap in r²SCAN is usually too narrow, so it needn't be nearer the real one than the gap without."], "caution": "Some of these results are doubtful; see the notes after them.", "values": {"refractive_index_at_long_wavelengths": 2.64, "electronic_permittivity": 7.0, "refractive_index_at_589_nm": 3.1, "refractive_index_at_589_nm_by_polarisation": {"at 10° from c": 2.4, "nearly perpendicular to the bc plane": 3.21, "along b": 3.57}, "birefringence_at_long_wavelengths": 0.748, "birefringence_at_589_nm": 1.171, "abbe_number": null, "onset_of_direct_absorption_at_1_per_μm_eV": 2.22, "onset_above_band_gap_eV": 0.16, "onset_of_direct_absorption_at_10_per_μm_eV": 2.38, "direct_absorption_at_589_nm_per_μm": 0, "efficiency_of_an_ideal_solar_cell_0.5_μm_thick_by_direct_absorption_percent": 16.4}, "structure": {"cell": {"a": 6.071, "b": 9.658, "c": 6.007, "beta": 112.73}, "sites": [["Na", "2a", 0, 0, 0], ["Na", "4g", 0, 0.3439, 0], ["Li", "2d", 0, 0.5, 0.5], ["Np", "4h", 0, 0.1707, 0.5], ["N", "4i", 0.1858, 0, 0.7006], ["N", "8j", 0.2341, 0.311, 0.6881]], "relaxed_in": "r²SCAN", "starting_structure": "a calculated one from the Alexandria database"}, "ground_state": {"method": "r²SCAN", "program": "dft", "energy_above_hull_meV_per_atom": 94, "magnetic_order": "none"}, "notes_on_the_results": {"notes": ["Every transition is moved up by 1.24 eV, which makes the least direct gap 2.22 eV, as in HSE06. The band gap in HSE06 is 2.06 eV, and without phonons nothing is absorbed between the two.", "The transition across r²SCAN's least direct gap, at a point near k = (0.66, 0, −0.36), is weak: its Kane energy 2|p|²/m is 0.06 eV, as a mean over polarisations. No transition at that point up to 3.0 eV higher has a mean Kane energy of 1 eV.", "The polarisations' onsets lie close together: their spread, from where one reaches 1 per μm to where all do, is 0.07 eV.", "Up to 9 eV, the mean ε₂, smoothed by 0.1 eV, has 5 peaks, of which the lowest in energy and the most prominent are 5.6 at 2.8 eV, 6.7 at 4.3 eV, 7.2 at 5.5 eV and 5.1 at 6.6 eV.", "The mean index rises by 0.4706 from 656 to 486 nm, for an Abbe number of 4.5, which doesn't count, since the crystal absorbs at or near those wavelengths.", "Sunlight (AM1.5G) offers 13.3 mA/cm² above the band gap of 2.06 eV, of which a film 500 nm thick on a mirror, with no reflection at its front, absorbs 10.2 by direct transitions. With only the radiative loss of a perfect absorber with that gap, a film's efficiency would be 16.4%. That is as uncertain as the absorption near the edge.", "The shift exceeds the gap that it corrects, so the strength of the absorption near the edge is uncertain. With an empty 5f shell, the real absorption can begin far under HSE06's gap. UO₃'s begins about 1 eV under it (Wei et al., Chem. Sci. 16, 6744, 2025), and uranyl salts absorb from 2.5 eV (Skrodzki et al., Sci. Rep. 8, 11629, 2018), though our HSE06 gives UO₂F₂ a gap of 5.0 eV. If p, d or f levels of Np form a band edge, spin–orbit coupling mixes them, which can brighten a weak or forbidden transition, though not one that parity forbids. r²SCAN misplaces the f levels of Np, so the transitions from or to them are unreliable.", "Spin–orbit coupling, which is left out, narrows the least direct gap by 0.49 eV, and may move the onsets by as much. The absorption at 589 nm could then be much stronger. A solar cell's efficiency could be far from this one.", "The remaining notes are on the crystal's structure and ground state.", "At its size, the gap in r²SCAN is typically 20 to 40% too narrow, by our tests, and can be under half the real one."]}, "run_times": {"this_property": ["HSE06 single point with band energies (12 atoms, 100 k-points, bands at 7 k-points): 76 s on 16 vCPUs (AMD EPYC).", "r²SCAN single point with independent-particle optics, 2 runs (12 atoms, 6×6×6 k-mesh): 42 s (1 k-point for the optics, 40 empty bands) and 8.9 min (60 empty bands, k·p interpolation between the k-points) on 4 vCPUs (Intel Xeon).", "Together these used 59 vCPU-minutes."]}}